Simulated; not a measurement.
{"formula": "KBiS2", "space_group": "R-3m", "property": "Seebeck coefficient against doping and temperature", "of": {"carriers": "holes"}, "method": {"name": "Boltzmann equation at a constant relaxation time, on HSE06's bands with spin–orbit coupling, as our own script fitted them to its levels and r²SCAN's", "program": "The DFT code and BoltzTraP2 26.3.1", "known_error": "In our only tests with gaps over 1 eV in r²SCAN, on three oxides and TiCoSb, whose gaps reach 2.2 eV, it fell short of all 14 measured coefficients, typically by a third."}, "notes": ["BoltzTraP2 interpolated the bands from 511 k-points that symmetry leaves distinct, and misses further points near the edges by about 1 meV.", "Each mass is that of one parabolic band with as many holes and the same conductivity or Seebeck coefficient.", "The values without an axis are for grains of all orientations side by side.", "While one sign of carrier conducts, the coefficient depends on how the relaxation time changes with energy, and not on its length. The second set of values has scattering in proportion to the density of states, which in doped crystals missed measurements by more, nearly always falling short, and sometimes had the wrong sign.", "Doping only moves the Fermi level in the static crystal's bands, which is crude at 10²¹ per cm³. Phonon drag and polarons are left out, and whether the crystal can be so doped or so heated isn't calculated.", "The remaining notes are on the crystal's structure and ground state.", "Without spin–orbit coupling, the gap in r²SCAN+rVV10 of a compound of Pb, Bi or Po can be far wider than the real one, as it is in PbTe and Bi₂Te₃.", "With spin–orbit coupling a gap in r²SCAN+rVV10 is usually too narrow, so it needn't be nearer the real one than the gap without."], "caution": "Some of these results are doubtful; see the notes after them.", "values": {"net_doping_per_cm3": [1e+18, 1e+19, 1e+20, 1e+21], "seebeck_coefficient_microvolt_per_K": {"300 K": [789, 591, 392, 196], "600 K": [838, 640, 442, 242], "900 K": [852, 658, 460, 259]}, "seebeck_coefficient_with_scattering_by_density_of_states_microvolt_per_K": {"300 K": [773, 575, 378, 190], "600 K": [865, 667, 469, 274], "900 K": [733, 697, 500, 302]}, "seebeck_coefficient_by_axis_microvolt_per_K": {"a": {"300 K": [790, 592, 394, 198], "600 K": [839, 641, 442, 243], "900 K": [852, 658, 459, 259]}, "c": {"300 K": [755, 557, 358, 160], "600 K": [816, 618, 419, 222], "900 K": [853, 659, 461, 265]}}, "conductivity_over_relaxation_time_1e18_per_ohm_m_s": {"300 K": [0.018, 0.18, 1.8, 17], "600 K": [0.016, 0.16, 1.5, 15], "900 K": [0.014, 0.14, 1.4, 14]}, "conductivity_over_relaxation_time_by_axis_1e18_per_ohm_m_s": {"a": {"300 K": [0.026, 0.26, 2.6, 25], "600 K": [0.023, 0.23, 2.3, 22], "900 K": [0.021, 0.2, 2.0, 20]}, "c": {"300 K": [0.002, 0.02, 0.2, 1.8], "600 K": [0.0014, 0.014, 0.14, 1.3], "900 K": [0.0012, 0.012, 0.12, 1.1]}}, "undoped_seebeck_coefficient_microvolt_per_K": {"900 K": -519}, "undoped_seebeck_coefficient_with_scattering_by_density_of_states_microvolt_per_K": {"900 K": -804}, "undoped_seebeck_coefficient_by_axis_microvolt_per_K": {"a": {"900 K": -520}, "c": {"900 K": -499}}, "undoped_conductivity_over_relaxation_time_1e18_per_ohm_m_s": {"900 K": 0.0017}, "undoped_conductivity_over_relaxation_time_by_axis_1e18_per_ohm_m_s": {"a": {"900 K": 0.0024}, "c": {"900 K": 0.00015}}, "undoped_carriers_of_each_sign_per_cm3": {"900 K": 2.1e+16}, "fermi_level_below_the_valence_band_top_eV": {"300 K": [-0.18, -0.12, -0.06, 0.01], "600 K": [-0.41, -0.29, -0.17, -0.04], "900 K": [-0.64, -0.46, -0.28, -0.1]}, "conductivity_mass_in_electron_masses": {"300 K": [1.6, 1.6, 1.6, 1.6], "600 K": [1.8, 1.8, 1.8, 1.9], "900 K": [2.0, 2.0, 2.0, 2.1]}, "seebeck_mass_in_electron_masses": {"300 K": [9.9, 9.9, 9.8, 9.3], "600 K": [7.2, 7.2, 7.2, 6.9], "900 K": [5.5, 5.5, 5.5, 5.3]}, "highest_power_factor_over_relaxation_time_1e10_W_per_m_K2_s": {"300 K": 67, "600 K": 89, "900 K": 92}, "doping_at_that_power_factor_per_cm3": {"300 K": 1e+21, "600 K": 1e+21, "900 K": 1e+21}, "seebeck_coefficient_at_that_power_factor_microvolt_per_K": {"300 K": 196, "600 K": 242, "900 K": 259}, "gap_of_these_bands_eV": 1.54}, "structure": {"cell": {"a": 4.105, "c": 22.032}, "sites": [["K", "3a", 0, 0, 0], ["Bi", "3b", 0, 0, 0.5], ["S", "6c", 0, 0, 0.2382]], "relaxed_in": "r²SCAN+rVV10", "starting_structure": "a measured one from the Crystallography Open Database"}, "ground_state": {"method": "r²SCAN+rVV10", "program": "dft", "energy_above_hull_meV_per_atom": 0, "magnetic_order": "none"}, "notes_on_the_results": {"notes": ["The bands are r²SCAN's, corrected by a fit to HSE06's own levels at 56 k-points. Near the edges the fit misses a point that is left out of it by about 1 meV, on average.", "The bands have a gap of 1.54 eV, against a gap of 1.25 eV in r²SCAN with spin–orbit coupling.", "Within 0.3 eV of their top, the valence bands have maxima at a point near k = (0.1, 0.15, 0.4) (one valley). Here k is in the reciprocal axes of the conventional cell. Valleys with a barrier of under 15 meV between them count as one.", "At 900 K and light doping, the undoped crystal's own electrons and holes shrink the second set's values, which then hang on the gap.", "The undoped values hang on the gap, and the coefficient above all on the assumption that electrons and holes have the same relaxation time. At 900 K they hold only for a perfect crystal, since a real one's defects can outnumber so few carriers. At 900 K the coefficient can be tens of μV/K off, since the sums count no state over 18 kT from the Fermi level. At 300 and 600 K the gap is too wide for the sums to give them.", "The highest power factor is sought among the dopings of 10¹⁷ to 10²¹ per cm³ that give the coefficient the carriers' own sign, and leave the Fermi level within 0.5 eV of the gap. At 300, 600 and 900 K it is still rising at one of those limits.", "The remaining notes are on the crystal's structure and ground state.", "Learned potentials relaxed some other structures of this formula and put them higher, and DFT didn't calculate them, so one may still be lower."]}, "run_times": {"this_property": ["r²SCAN single point, 2 runs (4 atoms): 4 s (100 k-points) and 6 s (392 k-points) on 4 vCPUs (AMD EPYC).", "r²SCAN single point with band energies, 4 runs (4 atoms, 100 k-points): from 4 s (bands at 15 k-points) to 7 s (bands at 69 k-points) on 4 vCPUs (AMD EPYC), summing to 22 s.", "r²SCAN+SOC single point with band energies, 3 runs (4 atoms, 100 k-points): from 9 s (bands at 1 k-point) to 18 s (bands at 48 k-points) on 4 vCPUs (Intel Xeon), summing to 38 s.", "r²SCAN+SOC single point with band energies, 2 runs (4 atoms, 100 k-points): 15 s (bands at 236 k-points) and 25 s (bands at 266 k-points) on 16 vCPUs (Intel Xeon).", "Gaussian-process model of a hybrid's correction to the bands, 3 runs: 1 to 2 s each on 4 vCPUs (AMD EPYC), summing to 5 s.", "HSE06+SOC single point with band energies, 2 runs (4 atoms, 49 k-points, light settings): 55 s (bands at 20 k-points) and 57 s (bands at 28 k-points) on 16 vCPUs (Intel Xeon).", "BoltzTraP2, band interpolation and Boltzmann transport (4 atoms, 5 bands, 511 irreducible k-points): 7 s on 4 vCPUs (AMD EPYC).", "BoltzTraP2, band interpolation and search for valleys (4 atoms, 5 bands, 511 irreducible k-points): 5 s on 4 vCPUs (AMD EPYC).", "Together these used 46 vCPU-minutes."]}}